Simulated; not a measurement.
{"formula": "ZnSiP2", "space_group": "I-42d", "property": "point defect", "of": {"defect": "P vacancy"}, "method": {"name": "HSE06 supercell at one k-point, with the atoms held where r²SCAN left them after a search in PBEsol, and corrected for its size", "program": "VASP 6.6.1, with our DFT code for the band gap and the permittivities, and pydefect 0.10.1 for the correction", "known_error": "Seven anion vacancies' levels were 0.5 eV from measured ones on average."}, "notes": ["Charges from +3 to −3 were calculated, in a supercell of 48 atoms whose images lie 10.0 Å apart. There, at one mean-value k-point, away from Γ, VASP relaxed 22 defect structures with PBEsol, and then, with r²SCAN, the best at each charge that the defect held. A relaxation stops, often at its first step in the second functional, once it is predicted to gain under 4 meV more in the first or 8 meV in the second, and that gain is counted. One that runs out of steps may have up to 50 meV left. The size correction (after Kumagai and Oba) uses a static permittivity of 11.2 to 11.3 by axis.", "Only the nearest neighbours are listed, so longer bonds may be left out.", "The remaining notes are on the crystal's structure and ground state.", "The gap in r²SCAN is typically 20 to 30% too narrow, by our tests."], "caution": "Some of these results are doubtful; see the notes after them.", "values": {"host_band_gap_eV": 1.99, "stable_charges": [1, 0, -1], "transition_levels": [{"charges": "+1/0", "above_valence_band_eV": 0.94, "below_conduction_band_eV": 1.05}, {"charges": "0/-1", "above_valence_band_eV": 1.17, "below_conduction_band_eV": 0.82}]}, "structure": {"cell": {"a": 5.378, "c": 10.466}, "sites": [["Zn", "4a", 0, 0, 0], ["Si", "4b", 0, 0, 0.5], ["P", "8d", 0.2668, 0.25, 0.125]], "relaxed_in": "r²SCAN", "starting_structure": "a calculated one from the Open Quantum Materials Database"}, "ground_state": {"method": "r²SCAN", "program": "our DFT code", "energy_above_hull_meV_per_atom": 0, "magnetic_order": "none"}, "notes_on_the_results": {"notes": ["VASP then ran HSE06 on seven of the defect's structures and on the perfect cell, with the atoms held. Those are the states that were stable in r²SCAN or might become so, and the hybrid hasn't tested any other charge. The valence-band top is the perfect cell's highest level, moved by r²SCAN's step from its k-point to the true top, and the gap of 2.0 eV is HSE06's by our DFT code.", "As the Fermi level rises through the gap, the defect's charge goes from +1 to 0, then −1. (+1/0) lies 0.94 eV above the valence-band top and 1.05 eV below the conduction-band bottom. (0/−1) lies 1.17 eV above the valence-band top and 0.82 eV below the conduction-band bottom.", "Counting from the valence-band top, the study from r²SCAN's energies, in the same gap, has (+1/0) at 0.97 eV; (0/−1) at 1.28 eV.", "At a charge of +1, its 2 nearest Si (at first 2.26 Å away) move about 0.15 Å inwards, and its 2 nearest Zn (at first 2.36 Å away) move about 0.35 Å outwards. At a charge of 0, with one unpaired electron and 55% of the atoms' spin on two Si, its 2 nearest Si (at first 2.26 Å away) move about 0.2 Å inwards, and its 2 nearest Zn (at first 2.36 Å away) move about 0.25 Å outwards. At a charge of −1, one Zn atom nearby moves 1.2 Å towards the site, and then has 2 Si at 2.53 to 2.75 Å and 3 P at 2.56 to 3.06 Å.", "Not every starting structure settled in the search for a distortion that traps an electron at a charge of +3, so a lower state at a charge of +2 may have been missed.", "The charge 0 is stable by only 0.11 eV, which is within this method's error, so it may not be stable at all."]}, "run_times": {"this_property": ["Our DFT code, r²SCAN single point (8 atoms, 75 k-points): 4 s on 4 vCPUs (AMD EPYC).", "Our DFT code, HSE06 single point with band energies (8 atoms, 75 k-points, bands at 2 k-points): 25 s on 16 vCPUs (AMD EPYC).", "Our DFT code, r²SCAN single point with band energies (8 atoms, 147 k-points, bands at 4 k-points): 4 s on 4 vCPUs (AMD EPYC).", "Our DFT code, r²SCAN DFPT Γ-point phonons, permittivity and Born charges with their ground state (8 atoms, 5×5×5 k-mesh, further k-points of its own for the field's response): 18 s on 16 vCPUs (AMD EPYC).", "pydefect, finite-size charge corrections, 31 runs: 2 to 3 s each on 4 vCPUs, summing to 70 s.", "Its runs, timed or not, include those on the perfect crystal, and the semilocal search for the defect's structures."]}}